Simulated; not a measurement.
{"formula": "CuCoIrO6", "space_group": "P31c", "property": "refractive index and optical absorption", "method": {"name": "r²SCAN+U by independent particles, moved to HSE06's gap, without excitons, local fields, phonons or spin–orbit coupling", "program": "dft", "known_error": "In our test on PbTe, whose gap spin–orbit coupling nearly closes, this method falsely made it a solar cell of 28% efficiency."}, "notes": ["Spin–orbit coupling, which is left out, may change the gap and this spectrum.", "The onsets share the error of HSE06's gap. In our tests on 44 magnetic insulators of 3d metals, HSE06 missed the measured gap, mostly an edge of absorption, by 0.7 eV on average, and was usually too wide.", "Coordinates of k are in the reciprocal axes of the conventional cell.", "The remaining notes are on the crystal's structure and ground state.", "r²SCAN binds monovalent Cu in oxides too weakly against divalent Cu and the metal, by about 0.1 eV for each Cu atom in our test against measurement. So it makes Cu₂O unstable against CuO and Cu, though the real one is stable.", "The ground state's two gaps alone don't show whether spin–orbit coupling has inverted the bands.", "With spin–orbit coupling a gap in r²SCAN+U is usually too narrow, unless the bands are inverted, so it needn't be nearer the real one than the gap without.", "The magnetic orders were compared without spin–orbit coupling, which is strong on Ir, and can change which is lowest.", "r²SCAN+U can choose the wrong magnetic order, or give one to a crystal that really has none."], "caution": "Some of these results are doubtful; see the notes after them.", "structure": {"cell": {"a": 4.893, "c": 8.507}, "sites": [["Cu", "2a", 0, 0, 0], ["Co", "2b", "1/3", "2/3", 0.2351], ["Ir", "2b", "1/3", "2/3", 0.7406], ["O", "6c", 0.0047, 0.3589, 0.1117], ["O", "6c", 0.0056, 0.6553, 0.3562]], "relaxed_in": "r²SCAN+U (U = 2.3 eV on Co)", "starting_structure": "a calculated one from the Alexandria database"}, "values": {"refractive_index_at_long_wavelengths": 4.01, "electronic_permittivity": 16.1, "refractive_index_at_589_nm": 4.02, "refractive_index_at_589_nm_by_polarisation": {"across c": 3.52, "along c": 4.87}, "birefringence_at_long_wavelengths": 0.096, "birefringence_at_589_nm": 1.356, "abbe_number": null, "onset_of_direct_absorption_at_1_per_μm_eV": 1.31, "onset_above_band_gap_eV": 0.05, "onset_of_direct_absorption_at_10_per_μm_eV": 1.31, "direct_absorption_at_589_nm_per_μm": 50, "efficiency_of_an_ideal_solar_cell_0.5_μm_thick_by_direct_absorption_percent": 31.7}, "ground_state": {"method": "r²SCAN+U", "program": "dft", "energy_above_hull_meV_per_atom": 104, "magnetic_order": "antiferromagnetic"}, "notes_on_the_results": {"notes": ["Spin–orbit coupling takes much of r²SCAN+U's gap, so this spectrum, which lacks it, may be far from the real one.", "Every transition is moved up by 1.01 eV, which makes the least direct gap 1.31 eV, as in HSE06. The band gap in HSE06 is 1.27 eV, and without phonons nothing is absorbed between the two.", "The transition across r²SCAN+U's least direct gap, at a point near k = (0.36, 0.18, 0.05), is weak: its Kane energy 2|p|²/m is 0.01 eV, as a mean over polarisations. No transition at that point up to 3.0 eV higher has a mean Kane energy of 1 eV. But absorption is strong just above that gap, so the transition across the least direct gap doesn't describe the edge.", "Up to 8 eV, the mean ε₂, smoothed by 0.1 eV, has peaks of 25 at 1.9 eV, 7.7 at 4.3 eV and 5.8 at 7.3 eV.", "Light of 589 nm lies above the direct gap, so the index there is the real part of a complex one, which we haven't tested and which can change fast with the wavelength. The mean index doesn't rise from 656 nm to 486, where it is 4.66 and 2.98, so it has no Abbe number.", "Sunlight (AM1.5G) offers 36.9 mA/cm² above the band gap of 1.27 eV, of which a film 500 nm thick on a mirror, with no reflection at its front, absorbs 35.6. With only the radiative loss of a perfect absorber with that gap, a film's efficiency would be 31.7%. That is as uncertain as the absorption near the edge.", "The shift exceeds the gap that it corrects, so the strength of the absorption near the edge is uncertain. Where that absorption is strong, the index is uncertain too, even at long wavelengths. In a magnet one shift for all transitions is crude, and those within an ion's own shell, which colour many such crystals, are missing. If p, d or f levels of Ir form a band edge, spin–orbit coupling mixes them, which can brighten a weak or forbidden transition, though not one that parity forbids.", "HSE06 can hold up moments and open a false gap in a compound of a 4d or 5d metal that is really a metal, as many ruthenates and molybdates are.", "If this gap lies between the filled and the empty d levels of Co, HSE06 may overstate it, since in pyrite it sets such levels over 1 eV farther apart than GW does (Zhang and Jiang, 2021, Front. Chem. 9, 747972). The onsets would then be too high, and the index too low.", "The remaining notes are on the crystal's structure and ground state.", "The crystal's relaxation began in space group P-31c with 18 atoms in the primitive cell, and didn't keep that symmetry.", "One compound that might be among its lowest competing phases, Cu₅Co₁₉O₃₂ (structure by analogy, space group R3m, with 56 atoms in its primitive cell), went uncalculated, so the energy above the hull may be too low.", "Against the structure on which the magnetic orders were first compared, the lowest one's relaxation shifts atoms by up to 0.11 Å.", "The crystal has moments on Cu and Ir, which have no U, and in our tests on such compounds so narrow a gap in r²SCAN+U was typically a seventh of HSE06's."]}, "run_times": {"this_property": ["HSE06 single point with band energies (18 atoms, 48 k-points, bands at 4 k-points, spin-polarised): 2.2 min on 16 vCPUs (Intel Xeon).", "r²SCAN+U single point with independent-particle optics (18 atoms, 243 k-points, 153 bands, k·p interpolation between the k-points, spin-polarised): 2.2 min on 16 vCPUs (Intel Xeon).", "r²SCAN+U single point with independent-particle optics (18 atoms, 243 k-points, 1 k-point for the optics, 41 empty bands, spin-polarised): 2.1 min on 16 vCPUs (Intel Xeon).", "Together these used 1.8 vCPU-hours."]}}